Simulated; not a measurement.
{"formula": "Mo2Rh2Pt", "space_group": "C2/c", "property": "plasma frequency and Fermi velocity", "method": {"name": "r²SCAN", "program": "The DFT code and BoltzTraP2 26.3.1", "known_error": "In our tests on 28 metals, its plasma frequencies missed the measured ones by 13% in the median and were mostly too high, most of all in the magnets Fe and FeSn, at 1.7 and 2.6 times the measured."}, "notes": ["BoltzTraP2 interpolated the bands from 2921 irreducible k-points. The sums over the Fermi surface are at 300 K, without spin–orbit coupling. The plasma frequency is Drude's, unscreened. All electrons are taken to have one mean free path λ, which isn't calculated. Correlations that make electrons heavier are left out."], "structure": {"cell": {"a": 9.242, "b": 4.792, "c": 7.107, "beta": 111.52}, "sites": [["Mo", "8f", 0.106, 0.1595, 0.4653], ["Rh", "8f", 0.1958, 0.327, 0.1495], ["Pt", "4e", 0, 0.6658, 0.25]], "relaxed_in": "r²SCAN", "starting_structure": "a calculated one from the Alexandria database"}, "values": {"plasma_frequency_eV": 3.66, "rms_fermi_velocity_1e5_m_per_s": 3.04, "resistivity_times_mean_free_path_1e-16_ohm_m2": 12.4, "lowest_plasma_frequency_eV": 3.33, "highest_plasma_frequency_eV": 3.91, "resistivity_times_mean_free_path_along_best_axis_1e-16_ohm_m2": 10.8, "resistivity_times_mean_free_path_along_worst_axis_1e-16_ohm_m2": 14.3}, "ground_state": {"method": "r²SCAN", "program": "dft", "energy_above_hull_meV_per_atom": 80, "magnetic_order": "none"}, "notes_on_the_results": {"notes": ["The plasma frequency is 3.91 eV at 15° from a, 3.72 along b and 3.33 at 15° from the normal to the ab plane, with a root mean square of 3.66. On their own k-mesh, these sums have 0.81 states per eV and atom at the Fermi level.", "The resistivity times λ is 10.8 × 10⁻¹⁶ Ω m² at 16° from a, 12.5 along b and 14.3 at 16° from the normal to the ab plane, with a harmonic mean of 12.4."]}, "run_times": {"this_property": ["r²SCAN single point with band energies, 9 runs (10 atoms, 320 k-points): from 10 s (bands at 137 k-points) to 34 s (bands at 974 k-points) on 16 vCPUs, summing to 3.1 min.", "BoltzTraP2, band interpolation and Boltzmann transport, 4 runs (10 atoms, 10 bands): from 5 s (137 irreducible k-points) to 67 s (2,921 irreducible k-points) on 4 vCPUs (AMD EPYC), summing to 86 s.", "Together these used 56 vCPU-minutes."]}}